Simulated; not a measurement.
{"formula": "C6H2N3Cl3", "space_group": "P2_1", "property": "band gap", "method": {"name": "HSE06, without phonons or spin–orbit coupling, but for the values that name the coupling", "program": "dft", "known_error": "In our tests on crystals of molecules or rare-gas atoms, HSE06's gap was 2 to 4.6 eV narrower than our G₀W₀'s and 3.8 narrower than one measured band gap, though 0.3 above one edge of absorption."}, "notes": ["HSE06's band edges were sought on its k-mesh, at points where the ground state's bands lie at or near their edges, and where its own levels pointed to a narrower gap. So a place that symmetry doesn't fix is usually taken from those bands, and is only rough.", "Coordinates of k are in the reciprocal axes of the conventional cell."], "structure": {"cell": {"a": 3.717, "b": 12.933, "c": 8.258, "beta": 101.71}, "sites": [["C", "2a", 0.0352, 0, 0.4237], ["C", "2a", 0.0567, 0.0266, 0.2635], ["C", "2a", 0.1541, 0.0708, 0.5494], ["C", "2a", 0.1966, 0.1212, 0.2269], ["C", "2a", 0.2997, 0.1674, 0.5192], ["C", "2a", 0.3143, 0.1904, 0.3544], ["H", "2a", 0.0803, 0.4267, 0.5492], ["H", "2a", 0.2122, 0.1418, 0.1018], ["N", "2a", 0.4142, 0.2457, 0.6351], ["N", "2a", 0.3727, 0.7293, 0.0781], ["N", "2a", 0.519, 0.2279, 0.7836], ["Cl", "2a", 0.1088, 0.4414, 0.8958], ["Cl", "2a", 0.1008, 0.0382, 0.7463], ["Cl", "2a", 0.4777, 0.3091, 0.3081]], "relaxed_in": "r²SCAN+rVV10", "starting_structure": "a measured one from the Crystallography Open Database"}, "values": {"band_gap_eV": 4.08, "gap_type": "indirect", "valence_top_at": "zone-boundary point k = (0, 0, 0.5)", "conduction_bottom_at": "near k = (0.42, 0.02, −0.37)", "least_direct_gap_eV": 4.24, "least_direct_gap_at": "zone-boundary point k = (0, 0, 0.5)", "band_gap_with_spin_orbit_eV": 4.08}, "ground_state": {"method": "r²SCAN+rVV10", "program": "dft", "energy_above_hull_meV_per_atom": 337, "band_gap_eV": 3.29, "magnetic_order": "none"}, "notes_on_the_results": {"notes": ["Spin–orbit coupling doesn't change the gap in r²SCAN on this structure, and so is taken not to change HSE06's."]}, "run_times": {"this_property": ["HSE06 single point with band energies (28 atoms, 20 k-points, bands at 7 k-points): 30 s on 16 vCPUs (AMD EPYC).", "r²SCAN single point (28 atoms, 24 k-points): 11 s on 4 vCPUs (AMD EPYC).", "r²SCAN single point (28 atoms, 112 k-points): 16 s on 16 vCPUs (AMD EPYC).", "r²SCAN single point with band energies, 3 runs (28 atoms, 24 k-points): from 6 s (bands at 20 k-points) to 21 s (bands at 70 k-points) on 16 vCPUs (AMD EPYC), summing to 35 s.", "r²SCAN+SOC single point with band energies (28 atoms, 24 k-points, with a search for the band edges over many further k-points): 60 s on 16 vCPUs (AMD EPYC).", "Together these used 38 vCPU-minutes.", "Of these, the runs added for a study of the band edges with spin–orbit coupling (methods run: r²SCAN, r²SCAN+SOC) used 30 vCPU-minutes.", "A calculation may also rest on runs that weren't added for it."]}}